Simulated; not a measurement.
{"formula": "CaRu2B6", "space_group": "Immm", "property": "electric field gradients and quadrupole couplings", "method": {"name": "r²SCAN", "program": "dft", "known_error": "In our tests on 74 crystals, 83 quadrupole couplings of various elements lay typically 10% from the measured ones, and within 25% four times in five, though small ones can be far off."}, "notes": ["The gradients are for atoms at rest. Vzz is the tensor's principal value of largest size. A coupling is the size of eQVzz/h, for the isotope's tabulated quadrupole moment Q (Stone, IAEA, INDC(NDS)-0833, 2021). A site's number counts its element's sites in the structure's order."], "caution": "Some of these results are doubtful; see the notes after them.", "structure": {"cell": {"a": 3.177, "b": 6.673, "c": 8.415}, "sites": [["Ca", "2a", 0, 0, 0], ["Ru", "4j", 0.5, 0, 0.3365], ["B", "4h", 0, 0.1445, 0.5], ["B", "8l", 0, 0.2404, 0.3091]], "relaxed_in": "r²SCAN", "starting_structure": "a calculated one from the Alexandria database"}, "values": {"sites": {"Ca": {"Vzz_1e21_V_per_m2": -1.22, "asymmetry": 0.22, "isotope": "43Ca", "quadrupole_coupling_size_MHz": 1.2, "highest_NQR_line_MHz": 0.256}, "Ru": {"Vzz_1e21_V_per_m2": 6.52, "asymmetry": 0.94, "isotope": "101Ru", "quadrupole_coupling_size_MHz": 72.6, "highest_NQR_line_MHz": 19.4}, "B1": {"Vzz_1e21_V_per_m2": 0.73, "asymmetry": 0.26, "Vzz_axis": "along a", "isotope": "11B", "quadrupole_coupling_size_MHz": 0.721, "highest_NQR_line_MHz": 0.364}, "B2": {"Vzz_1e21_V_per_m2": -0.93, "asymmetry": 0.7, "Vzz_axis": "at 20° to its shortest bond (to B)", "isotope": "11B", "quadrupole_coupling_size_MHz": 0.916, "highest_NQR_line_MHz": 0.494}}}, "ground_state": {"method": "r²SCAN", "program": "dft", "energy_above_hull_meV_per_atom": 100, "magnetic_order": "none"}, "notes_on_the_results": {"notes": ["By Löwdin's projections, B1's p orbital along the axis of Vzz holds 0.83 electrons, and the two across it 0.87 each on average; B2's p orbital along the axis of Vzz holds 0.90 electrons, and the two across it 0.80 each on average. These counts move charge from anions to cations, so they compare only between sites with like neighbours, and to about 0.03 electron. In our tests an imbalance of under 0.2 electron followed the gradient poorly.", "At Ca and Ru, a coarser mesh of k-points may change the gradient by up to a quarter, or by 0.04 × 10²¹ V/m² where it is small.", "Where the asymmetry is near 1, Vzz's sign and axis say little."]}, "run_times": {"this_property": ["r²SCAN single point with electric field gradients, 2 runs (9 atoms): 7 s (2,160 k-points) and 15 s (4,320 k-points) on 16 vCPUs (Intel Xeon).", "r²SCAN single point (9 atoms, 1,152 k-points): 28 s on 4 vCPUs (Intel Xeon).", "Together these used 7.7 vCPU-minutes."]}}